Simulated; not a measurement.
{"formula": "Cd3SeS2", "space_group": "Fdd2", "property": "point defect", "of": {"defect": "interstitial H"}, "method": {"name": "HSE06 supercell at one k-point, with the atoms held where r²SCAN+rVV10 left them after a search in PBEsol, and corrected for its size", "program": "VASP 6.6.1, with our DFT code for the band gap and the permittivities, and pydefect 0.10.1 for the correction", "known_error": "Hydrogen's levels were 0.09 eV from measured ones on average in eight semiconductors."}, "notes": ["Charges from +1 to −1 were calculated, in a supercell of 72 atoms whose images lie 11.9 Å apart. There, at one mean-value k-point, away from Γ, VASP relaxed twelve defect structures with PBEsol, and then, with r²SCAN+rVV10, the best at each charge that the defect held. A relaxation stops, often at its first step in the second functional, once it is predicted to gain under 4 meV more in the first or 8 meV in the second, and that gain is counted. One that runs out of steps may have up to 50 meV left. The size correction (after Kumagai and Oba) uses a static permittivity of 9.3.", "Only its likeliest places were calculated, so a lower one may have been missed. Only the nearest neighbours are listed, so longer bonds may be left out.", "A shallow level's depth isn't the hybrid's own, since the model takes its mass and permittivity from the study in r²SCAN.", "The remaining notes are on the crystal's structure and ground state.", "The gap in r²SCAN+rVV10 is typically 20 to 30% too narrow, by our tests."], "values": {"host_band_gap_eV": 1.89, "stable_charges": [1, 0], "transition_levels": [{"charges": "+1/0", "above_valence_band_eV": 1.87, "below_conduction_band_eV": 0.02, "kind": "shallow donor"}]}, "structure": {"cell": {"a": 8.391, "b": 25.18, "c": 11.857}, "sites": [["Cd", "16b", 0.0003, 0.2462, 0], ["Cd", "16b", 0.007, 0.0815, 0.5045], ["Cd", "16b", 0.0073, 0.4174, 0.5066], ["Se", "16b", 0.0007, 0.3317, 0.1283], ["S", "8a", 0, 0, 0.1292], ["S", "8a", 0, 0, 0.6293], ["S", "16b", 0.0004, 0.1656, 0.1284]], "relaxed_in": "r²SCAN+rVV10", "starting_structure": "a calculated one from the Alexandria database"}, "ground_state": {"method": "r²SCAN+rVV10", "program": "our DFT code", "energy_above_hull_meV_per_atom": 5, "magnetic_order": "none"}, "notes_on_the_results": {"notes": ["VASP then ran HSE06 on three of the defect's structures and on the perfect cell, with the atoms held. Those are the states that were stable in r²SCAN or might become so, and the hybrid hasn't tested any other charge. The valence-band top is the perfect cell's highest level, moved by r²SCAN's step from its k-point to the true top, and the gap of 1.9 eV is HSE06's by our DFT code.", "As the Fermi level rises through the gap, the defect's charge goes from +1 to 0. (+1/0) is shallow: no deeper state of its electron was found, and a hydrogen-like model with a calculated band mass of 0.14 free-electron masses binds it by roughly 0.023 eV. No negative state was found to be stable in the gap (though the crossing (+1/−1) lies only 0.07 eV inside the conduction band).", "Counting from the valence-band top, the study from r²SCAN+rVV10's energies, in the same gap, has (+1/−1) at 1.77 eV.", "At a charge of +1, it has 1 S at 1.35 Å, and one Cd atom has moved 0.8 Å away from it."]}, "run_times": {"this_property": ["Our DFT code, r²SCAN single point (24 atoms, 25 k-points): 76 s on 4 vCPUs (AMD EPYC).", "Our DFT code, r²SCAN single point (24 atoms, 75 k-points): 25 s on 16 vCPUs (AMD EPYC).", "Our DFT code, r²SCAN single point with band energies (24 atoms, 25 k-points, bands at 33 k-points): 31 s on 16 vCPUs (AMD EPYC).", "Our DFT code, r²SCAN single point with band energies (24 atoms, 25 k-points, bands at 4 k-points): 43 s on 4 vCPUs (AMD EPYC).", "Our DFT code, HSE06 single point (24 atoms, 32 k-points): 5.1 min on 32 vCPUs (AMD EPYC).", "Our DFT code, r²SCAN single point with band energies (24 atoms, 32 k-points, bands at 4 k-points): 32 s on 4 vCPUs (AMD EPYC).", "Our DFT code, r²SCAN DFPT Γ-point phonons, permittivity and Born charges with their ground state (24 atoms, 48 k-points, 160-point k-mesh for the density and further k-points of its own for the field's response): 8.0 min on 16 vCPUs (AMD EPYC).", "pydefect, finite-size charge corrections, 14 runs: 2 to 3 s each on 4 vCPUs (AMD EPYC), summing to 36 s.", "Its runs, timed or not, include those on the perfect crystal, and the semilocal search for the defect's structures."]}}